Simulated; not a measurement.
{"material": "amorphous Ge₃₃Si₁₉Se₄₈", "family": "chalcogenide glasses", "design": {"Ge": 33, "As": 0, "Sb": 0, "Si": 19, "Ga": 0, "chalcogens": {"Se": 100}}, "nominal_atomic_percent": {"Ge": 33, "Si": 19, "Se": 48.0}, "method": "A learned potential (a NEP fitted to r²SCAN-D3) cooled 16 melts of about 400 atoms from 1400 K at 0.5 K/ps in LAMMPS. The melts were cooled under 0.1 GPa, which was then released. The densities and neighbours are the potential's, at 300 K, over the 16 that stayed amorphous. The mean coordination counts an atom's neighbours, which lie within 1.18 times the sum of the covalent radii. The neighbours are counted in the same way. The rest are means over small cells, which the potential quenched faster. r²SCAN-D3 in the DFT code relaxed the atoms without spin, in a cell whose volume the potential had set, and HSE06 was run on the result. A gap lies between a cell's highest filled and lowest empty levels at Γ. The gap without tail states leaves about four orbitals per hundred atoms out of each band. The formation energy is from the elements' crystals, with no correction. The quench is many orders of magnitude faster than any real melt's, and the glass has no hydrogen or pores, so a deposited film may be denser or lighter. This composition may crystallise or unmix when it is really melted. In tests r²SCAN-D3 lowered the potential's resting cells by 20 to 75 meV/atom, so the potential's structures are approximate.", "check_against_measurements": {"summary": "This method's density was compared with 44 bulk chalcogenide glasses. It was 5% low on average and 12% low at worst, and a change between any two was off by 4.4% (root mean square). Between like glasses of one series it did no better than keeping the volume of an atom constant. The error follows the composition, for a reason that is unchecked. Ge–As–Se glasses with at most 25% Ge and at least 60% Se were 6 to 10% too light and GeS₂ 12%, while selenides with 33 to 40% Ge were within 2%, glasses with Ga within about 3%, and tellurides 0 to 5% too light. The number density is the same quantity over the known mean mass, so it has the same errors. No deposited film was compared, and nor was any gap, formation energy or coordination number.", "properties": {"density": {"bar": "met", "least_change_taken_as_resolved": "13%"}, "number density": {"bar": "met", "least_change_taken_as_resolved": "13%"}}}, "density_g_per_cm3": {"mean": 3.997, "standard_error": 0.013}, "atoms_per_nm3": {"mean": 35.809, "standard_error": 0.119}, "mean_coordination": {"mean": 3.036, "standard_error": 0.004}, "formation_energy_ev_per_atom": {"mean": -0.15, "standard_error": 0.005}, "r2scan_gap_ev": {"mean": 0.717, "standard_error": 0.087}, "r2scan_gap_without_tail_states_ev": {"mean": 1.506, "standard_error": 0.061}, "hse06_gap_ev": {"mean": 1.026, "standard_error": 0.113}, "hse06_gap_without_tail_states_ev": {"mean": 1.889, "standard_error": 0.066}, "each_glass_density_g_per_cm3": [3.937, 3.96, 3.977, 4.003, 4.04, 3.898, 3.911, 4.065, 4.071, 3.944, 4.034, 4.016, 4.029, 4.025, 4.03, 4.004], "neighbours": {"Ge": {"Ge": {"number": 1.881, "distance_angstrom": 2.519}, "Si": {"number": 0.341, "distance_angstrom": 2.423}, "Se": {"number": 1.482, "distance_angstrom": 2.503}}, "Si": {"Ge": {"number": 0.592, "distance_angstrom": 2.423}, "Si": {"number": 0.433, "distance_angstrom": 2.363}, "Se": {"number": 2.972, "distance_angstrom": 2.302}}, "Se": {"Ge": {"number": 1.019, "distance_angstrom": 2.503}, "Si": {"number": 1.176, "distance_angstrom": 2.302}}}, "small_cells": {"asked": 6, "relaxed": 6, "with_hse06": 6, "whose_relaxation_ended_early": 0, "with_crystalline_order": 0}, "run_times": ["a learned potential's quench at 0.5 K/ps in LAMMPS, 4 melts to a run, 4 runs (400 atoms): 5,971 to 6,049 s each on 4 vCPUs (AMD EPYC).", "a learned potential's quench of 6 small cells in LAMMPS (79 atoms): 256 s on 4 vCPUs (AMD EPYC).", "r²SCAN-D3 relaxation, 6 runs (79 atoms): 85 to 269 s each on 16 vCPUs (AMD EPYC, Intel Xeon).", "r²SCAN-D3 single point, 6 runs (79 atoms): 10 to 18 s each on 16 vCPUs (AMD EPYC, Intel Xeon).", "HSE06 single point, 6 runs (79 atoms): 24 to 46 s each on 16 vCPUs (AMD EPYC)."]}